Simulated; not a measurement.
{"material": "amorphous SiO₂/largely crystalline HfO₂ with an oxide layer of Nb", "family": "dipole layers between amorphous silica and largely crystalline hafnia", "design": {"dopant": "Nb", "codopant": null, "share": 50}, "added_cations_1e14_per_cm2": {"Nb": 7.26}, "method": "Learned potentials made this structure. NEP89 quenched the two films, and PET-MAD relaxed them, and then, with every mass set to 25 u, melted the middle of the stack at 5000 K, held it at 3200 K for 4.5 ps, cooled it to 1400 K in 9 ps and then to 100 K, and relaxed it. r²SCAN at 500 eV (PAW, Γ point, dipole correction) then relaxed it for up to 12 steps, towards 0.12 eV/Å. Atoms tagged 0 stayed where the potentials put them, and those tagged 2 moved as one body. The undoped stacks' and crystalline oxides' values were calculated beforehand in the DFT code, with the same PAW files. A threshold shift is the vacuum step of a blank, which is the same stack with a layer of HfO₂, less this stack's.", "check_against_measurements": "This method missed its check: for six elements, differences between mean shifts were 0.32 V off, where 0.25 was allowed and predicting no change gives 0.44. That supports a large change's direction, and not its size. The other quantities are unchecked. No measured shift was compared for Nb.", "limits": "There is no silicon channel, gate metal or fixed charge, and the layer was put at the interface by hand. The potentials have no explicit long-range electrostatics. PET-MAD's energies favour large dipoles more than r²SCAN's do, so it probably exaggerates differences between layers. The slab's free faces can set its gap. The melt's height is fixed by an assumed volume for each oxide, which the added thickness mostly repeats.", "note": "This is one small glass. Its step scatters from glass to glass by 0.6 to 1.2 V, depending on the layer, so only the mean of many is a prediction. A state's shares are as the DFT code divides it among the atoms, and another division would give other shares.", "zero_of_the_shifts": "The blank only adds HfO₂ to HfO₂, which should shift nothing, yet its vacuum step lies 0.26 ± 0.05 V from that of the stack with no layer, for an unknown cause. So the zero of these shifts is unsure by about that much, and those from the blank were mostly more negative than the measured ones. This layer's mean shift is negative from the blank and positive from the stack with no layer, so the calculation doesn't show which way it moves a threshold.", "threshold_shift_of_all_cells_V": {"mean": -0.194, "standard_error": 0.054, "cells": 128, "mean_from_the_stack_with_no_layer": 0.071}, "r2SCAN": {"vacuum_step_hafnia_less_silica_eV": -1.351, "slab_gap_eV": 3.766, "highest_filled_state_shares": {"O": 0.95, "Si": 0.0, "Hf": 0.04, "Nb": 0.01}, "lowest_empty_state_shares": {"O": 0.31, "Si": 0.01, "Hf": 0.04, "Nb": 0.63}, "threshold_shift_V": -0.257, "largest_force_left_eV_per_angstrom": 0.046, "dopants": {"Nb": {"effective_coordination_number": 4.47, "oxygen_bond_angstrom": 1.902, "share_of_its_oxygens_on_Si": 0.21, "share_of_its_oxygens_on_Hf": 0.67}}, "Si_O_Si_bridges": 44, "oxygens_on_one_Si": 8, "O_O_bonds": 0}, "structure_from_the_learned_potentials": {"cell_angstrom": [10.5, 10.5, 30.0], "elements": "O O O Si O Si O Si O O O Si Si O Si O Si O O Si O O O Si Si O O O Si Si O Si O Si O Si O Si O Si O O Si O Si O O O O Si O O O O O O O O O O Si O Si O Si O O O O O Si O Hf Hf O Hf O O O O O O Hf O Hf Hf O Hf O Hf O O O O O Hf Hf Hf O O Hf O Hf O O O O Hf Hf O O O Hf O O O Hf O O Hf O O O Hf O O O O O O Hf O Hf O O O Hf O O Hf O O Hf O O O O O O O O Nb O Nb O Nb O Nb O Nb Nb O O Nb O Nb O O O O O O", "tags": "1110100110100011111010010000001110010101011001001011010100111100100011102221121221221211112211121112121211212121221211222122212121112122121212211111111111111111111111111111", "positions_angstrom": [[2.569, 5.905, 10.128], [0.319, 2.34, 14.511], [4.457, 0.852, 9.993], [3.048, 6.274, 8.616], [5.697, 5.837, 9.969], [3.704, 4.766, 6.151], [3.866, 1.414, 7.661], [2.216, 9.503, 11.728], [0.7, 9.115, 12.202], [5.513, 8.206, 5.536], [6.41, 4.832, 12.196], [8.765, 9.824, 6.469], [5.03, 0.634, 8.478], [2.208, 0.648, 5.712], [2.785, 6.593, 11.587], [6.573, 4.414, 17.787], [5.647, 7.208, 9.135], [6.791, 10.149, 11.546], [8.296, 1.503, 10.059], [8.962, 6.721, 6.66], [4.043, 5.915, 12.325], [8.94, 5.704, 7.94], [10.147, 10.12, 5.624], [1.008, 6.59, 14.012], [7.987, 1.631, 8.455], [7.657, 6.452, 5.689], [0.04, 3.918, 9.097], [5.44, 9.821, 7.587], [5.764, 9.775, 5.98], [8.961, 4.293, 8.736], [3.103, 8.172, 11.514], [7.024, 8.559, 11.389], [0.554, 1.467, 9.22], [3.611, 1.467, 6.061], [2.461, 5.691, 5.548], [5.564, 6.143, 12.825], [8.666, 0.412, 7.659], [7.82, 0.916, 11.5], [1.766, 6.825, 7.795], [0.832, 10.377, 9.228], [6.324, 6.992, 7.734], [7.878, 4.36, 9.983], [3.989, 2.344, 10.555], [6.371, 1.542, 8.528], [6.106, 6.777, 6.128], [9.211, 0.321, 12.126], [8.414, 3.063, 7.806], [5.112, 5.533, 5.725], [2.076, 10.165, 10.25], [1.471, 6.856, 6.186], [6.505, 8.326, 9.879], [10.075, 9.592, 9.895], [4.819, 0.511, 5.384], [8.7, 3.732, 13.104], [8.879, 8.308, 7.065], [5.277, 3.331, 10.308], [3.632, 4.993, 7.771], [3.628, 3.132, 5.738], [1.411, 6.432, 12.432], [0.624, 3.064, 11.512], [9.791, 9.427, 11.494], [8.622, 8.293, 11.621], [1.202, 9.896, 6.131], [1.726, 8.403, 5.651], [6.358, 4.497, 10.574], [1.096, 9.805, 7.735], [4.09, 7.516, 8.814], [7.354, 10.024, 5.652], [7.054, 1.99, 12.407], [2.624, 2.928, 9.842], [0.99, 2.863, 9.927], [10.402, 6.494, 5.918], [4.094, 9.345, 24.182], [9.351, 9.34, 24.194], [5.241, 0.592, 24.616], [3.105, 9.33, 20.515], [1.388, 4.487, 20.973], [0.315, 2.34, 22.797], [0.856, 7.355, 16.919], [5.566, 5.844, 22.797], [5.237, 4.095, 24.611], [2.358, 6.626, 14.897], [4.09, 5.841, 24.181], [8.097, 2.34, 22.611], [1.094, 2.354, 16.449], [1.432, 0.592, 23.079], [6.937, 7.711, 20.98], [0.629, 7.552, 18.968], [5.323, 0.148, 14.286], [10.031, 5.411, 20.744], [0.318, 9.342, 22.799], [8.092, 5.844, 22.61], [1.637, 0.576, 20.9], [9.308, 3.683, 20.396], [4.159, 0.596, 20.546], [1.427, 7.591, 23.075], [5.741, 0.491, 19.149], [2.926, 2.181, 20.293], [4.21, 7.644, 20.854], [2.801, 0.597, 24.554], [6.399, 6.126, 16.242], [10.494, 7.586, 24.609], [3.129, 5.897, 20.518], [5.237, 7.592, 24.612], [2.471, 6.424, 18.668], [6.858, 0.606, 20.974], [8.055, 0.592, 24.572], [8.453, 9.145, 20.486], [4.092, 2.341, 24.184], [9.626, 7.573, 20.573], [2.84, 5.838, 22.592], [9.785, 8.958, 18.246], [1.428, 4.09, 23.076], [2.846, 9.353, 22.594], [6.702, 3.73, 20.847], [5.572, 9.345, 22.802], [0.572, 0.302, 18.825], [7.316, 2.023, 18.719], [2.797, 4.093, 24.55], [9.349, 2.338, 24.194], [0.312, 5.839, 22.794], [1.668, 7.492, 20.923], [8.052, 7.592, 24.567], [6.682, 4.093, 23.093], [10.494, 4.089, 24.611], [1.743, 2.011, 18.64], [2.844, 2.34, 22.593], [6.053, 8.266, 15.791], [2.798, 7.594, 24.544], [9.461, 0.48, 20.135], [8.262, 2.099, 20.519], [0.316, 5.126, 14.237], [9.346, 5.838, 24.193], [8.456, 9.631, 15.662], [8.051, 4.091, 24.567], [8.101, 9.35, 22.611], [7.877, 2.971, 16.928], [10.498, 0.589, 24.614], [1.851, 9.303, 18.955], [6.686, 0.593, 23.096], [9.769, 3.037, 17.048], [5.571, 2.342, 22.803], [6.682, 7.593, 23.094], [5.122, 2.897, 14.179], [0.507, 0.529, 16.892], [8.467, 6.892, 16.253], [4.377, 5.926, 16.729], [4.59, 9.226, 18.972], [7.073, 9.374, 19.092], [3.674, 2.257, 12.13], [5.727, 6.004, 14.375], [9.653, 8.206, 16.198], [10.473, 7.752, 14.481], [6.915, 3.11, 13.982], [7.407, 4.352, 15.451], [6.532, 9.981, 15.637], [6.611, 7.041, 18.057], [5.775, 7.753, 19.472], [5.051, 5.799, 19.561], [3.868, 1.296, 13.804], [10.463, 3.57, 13.245], [10.358, 5.74, 18.913], [6.181, 7.575, 12.342], [2.55, 5.986, 16.72], [7.447, 1.815, 15.279], [5.593, 3.971, 19.39], [2.002, 4.261, 16.664], [5.894, 0.355, 17.106], [3.871, 3.969, 20.553], [4.66, 2.353, 18.893], [2.881, 10.399, 12.882], [2.8, 1.708, 15.203]]}, "structure_after_r2SCAN": {"cell_angstrom": [10.5, 10.5, 30.0], "elements": "O O O Si O Si O Si O O O Si Si O Si O Si O O Si O O O Si Si O O O Si Si O Si O Si O Si O Si O Si O O Si O Si O O O O Si O O O O O O O O O O Si O Si O Si O O O O O Si O Hf Hf O Hf O O O O O O Hf O Hf Hf O Hf O Hf O O O O O Hf Hf Hf O O Hf O Hf O O O O Hf Hf O O O Hf O O O Hf O O Hf O O O Hf O O O O O O Hf O Hf O O O Hf O O Hf O O Hf O O O O O O O O Nb O Nb O Nb O Nb O Nb Nb O O Nb O Nb O O O O O O", "tags": "1110100110100011111010010000001110010101011001001011010100111100100011102221121221221211112211121112121211212121221211222122212121112122121212211111111111111111111111111111", "positions_angstrom": [[2.62, 5.86, 10.13], [0.44, 2.163, 14.522], [4.463, 0.813, 9.994], [3.048, 6.274, 8.616], [5.672, 5.778, 9.926], [3.704, 4.766, 6.151], [3.866, 1.414, 7.661], [2.265, 9.438, 11.691], [0.753, 9.04, 12.167], [5.513, 8.206, 5.536], [6.484, 4.756, 12.136], [8.765, 9.824, 6.469], [5.03, 0.634, 8.478], [2.208, 0.648, 5.712], [2.882, 6.544, 11.585], [6.681, 4.041, 17.797], [5.64, 7.174, 9.137], [6.848, 10.078, 11.558], [8.306, 1.472, 10.057], [8.962, 6.721, 6.66], [4.147, 5.893, 12.338], [8.94, 5.704, 7.94], [10.147, 10.12, 5.624], [1.169, 6.434, 14.04], [7.987, 1.631, 8.455], [7.657, 6.452, 5.689], [0.04, 3.918, 9.097], [5.44, 9.821, 7.587], [5.764, 9.775, 5.98], [8.961, 4.293, 8.736], [3.169, 8.124, 11.454], [7.079, 8.483, 11.42], [0.56, 1.456, 9.214], [3.611, 1.467, 6.061], [2.461, 5.691, 5.548], [5.679, 6.034, 12.834], [8.666, 0.412, 7.659], [7.862, 0.857, 11.495], [1.766, 6.825, 7.795], [0.849, 10.369, 9.227], [6.324, 6.992, 7.734], [7.874, 4.337, 9.961], [3.993, 2.297, 10.58], [6.371, 1.542, 8.528], [6.106, 6.777, 6.128], [9.262, 0.267, 12.109], [8.414, 3.063, 7.806], [5.112, 5.533, 5.725], [2.099, 10.145, 10.236], [1.471, 6.856, 6.186], [6.509, 8.243, 9.933], [10.101, 9.563, 9.88], [4.819, 0.511, 5.384], [8.785, 3.59, 13.175], [8.879, 8.308, 7.065], [5.273, 3.281, 10.299], [3.632, 4.993, 7.771], [3.628, 3.132, 5.738], [1.537, 6.368, 12.456], [0.634, 3.0, 11.507], [9.842, 9.371, 11.476], [8.683, 8.232, 11.611], [1.202, 9.896, 6.131], [1.726, 8.403, 5.651], [6.351, 4.449, 10.531], [1.096, 9.805, 7.735], [4.09, 7.516, 8.814], [7.354, 10.024, 5.652], [7.091, 1.926, 12.404], [2.632, 2.897, 9.866], [0.996, 2.85, 9.922], [10.402, 6.494, 5.918], [4.283, 8.906, 24.174], [9.54, 8.901, 24.186], [5.43, 0.153, 24.608], [3.264, 8.92, 20.496], [1.578, 4.044, 20.96], [0.504, 1.901, 22.789], [0.97, 6.965, 16.9], [5.755, 5.405, 22.788], [5.426, 3.656, 24.603], [2.533, 6.388, 14.905], [4.279, 5.402, 24.173], [8.286, 1.901, 22.603], [1.212, 2.019, 16.45], [1.621, 0.153, 23.071], [7.11, 7.304, 20.969], [0.78, 7.154, 18.929], [5.406, -0.054, 14.28], [10.234, 5.013, 20.737], [0.507, 8.903, 22.79], [8.281, 5.404, 22.602], [1.818, 0.148, 20.885], [9.482, 3.292, 20.439], [4.33, 0.178, 20.552], [1.616, 7.152, 23.067], [5.905, 0.081, 19.158], [3.091, 1.777, 20.284], [4.368, 7.228, 20.854], [2.99, 0.158, 24.546], [6.542, 5.827, 16.252], [10.683, 7.147, 24.601], [3.291, 5.471, 20.498], [5.426, 7.153, 24.604], [2.655, 6.062, 18.648], [7.055, 0.175, 20.962], [8.244, 0.153, 24.564], [8.61, 8.765, 20.466], [4.28, 1.902, 24.175], [9.779, 7.183, 20.518], [3.029, 5.399, 22.584], [9.949, 8.62, 18.229], [1.617, 3.651, 23.068], [3.035, 8.914, 22.586], [6.872, 3.313, 20.862], [5.761, 8.906, 22.794], [0.746, -0.082, 18.799], [7.423, 1.695, 18.748], [2.986, 3.654, 24.542], [9.538, 1.898, 24.185], [0.501, 5.4, 22.785], [1.817, 7.045, 20.91], [8.241, 7.154, 24.559], [6.871, 3.654, 23.085], [10.683, 3.65, 24.603], [1.887, 1.641, 18.641], [3.033, 1.901, 22.585], [6.173, 7.977, 15.775], [2.987, 7.155, 24.536], [9.625, 0.098, 20.097], [8.432, 1.711, 20.514], [0.439, 4.986, 14.228], [9.535, 5.399, 24.184], [8.546, 9.386, 15.646], [8.24, 3.652, 24.559], [8.29, 8.911, 22.603], [7.975, 2.612, 16.919], [10.687, 0.15, 24.606], [2.006, 8.902, 18.938], [6.875, 0.154, 23.088], [9.864, 2.612, 17.084], [5.76, 1.903, 22.795], [6.87, 7.154, 23.086], [5.182, 2.753, 14.224], [0.694, 0.151, 16.857], [8.617, 6.685, 16.207], [4.526, 5.596, 16.689], [4.75, 8.814, 18.966], [7.225, 8.965, 19.08], [3.727, 2.175, 12.161], [5.916, 5.699, 14.353], [9.801, 7.995, 16.198], [10.67, 7.628, 14.498], [6.97, 3.009, 14.002], [7.599, 4.113, 15.53], [6.633, 9.694, 15.593], [6.784, 6.656, 18.065], [5.925, 7.333, 19.49], [5.211, 5.382, 19.567], [3.983, 1.13, 13.805], [10.549, 3.417, 13.282], [10.577, 5.313, 18.91], [6.3, 7.492, 12.432], [2.688, 5.652, 16.696], [7.506, 1.617, 15.209], [5.762, 3.535, 19.397], [2.127, 3.931, 16.625], [6.083, 0.041, 17.107], [4.056, 3.548, 20.567], [4.788, 1.937, 18.889], [2.951, 10.299, 12.855], [2.919, 1.441, 15.227]]}, "run_times": ["melt and quench of 2 cells with the learned potential PET-MAD, 64 runs (172 atoms): 2,460 to 5,323 s each on 4 vCPUs (AMD EPYC, Intel Xeon).", "r²SCAN relaxation, 128 runs (172 atoms): 103 to 619 s each on 16 vCPUs (AMD EPYC, Intel Xeon).", "HSE06 single point, 4 runs (172 atoms): 422 to 573 s each on 16 vCPUs (AMD EPYC)."]}